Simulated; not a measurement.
{"property": "capture of carriers at a defect's level", "host": "monoclinic HfO₂", "formula": "HfO2", "space_group": "P2_1/c", "defect": "Ba on a site of Hf next to an interstitial Li", "symbol": "Ba_Hf–Li_i", "level": "(0/-1)", "series": ["Capture at the levels of Ba_Hf–Li_i in monoclinic HfO₂", "Capture at the (0/-1) level of Ba_Hf in monoclinic HfO₂, alone and with a neighbouring defect", "Capture at the (0/-1) level of Li_i in monoclinic HfO₂, alone and with a neighbouring defect"], "method": "Every value is calculated by DFT, and not measured, in our plane-wave PAW DFT code. Each is under its method's name: the screened hybrid HSE06; DD-r²SCAN, which is r²SCAN with a share of 1/ε∞ = 0.22 of unscreened exact exchange; the middle-range hybrid HISS; or plain r²SCAN, whose gap is too narrow. The cell has 144 sites, on r²SCAN's lattice, with one mean-value k-point and smooth cutoffs centred on 510 eV (HSE06 and HISS) and 540 eV (DD-r²SCAN and r²SCAN). Each charge's start came from a search of many sites, shapes and spins in r²SCAN and HSE06, on an earlier build. HSE06 relaxed those starts. To find two states that a downhill path joins, one charge's structure is then given the other charge and relaxed. Each method relaxed both states at those spins, and followed each along the line through the minima, with closed shells kept unpolarised. Lower electronic states were searched for at both minima's structures, and not at the other points. The points take a looser SCF tolerance than the default, which moved a test's energy by under 0.2 meV. Where the carrier leaves its orbital on the defect, the difference of the two curves is extended as a straight line. Levels have Kumagai and Oba's correction (Phys. Rev. B 89, 195205), and count from that method's own band edges. The ions beyond the cell are added, as a second vibration that a point charge displaces, to the relaxation energies, Huang–Rhys factors, light, barriers and cross-sections. Cross-sections follow Alkauskas, Yan and Van de Walle (Phys. Rev. B 90, 075202), on each method's anharmonic curves. All take HSE06's electron–phonon coupling with the bands within 26 meV of the edge, uncorrected for the cell's charge, and a point charge's Sommerfeld factor at HSE06's harmonic mean mass. That analysis is by our own code. There is no spin–orbit coupling, dispersion term, vibrational entropy or narrowing of the gap by vibrations.", "lab_check": {"result": "This kind missed most of the marks that were set before it was compared with measurements. Only its levels passed. The figures are HSE06's, mostly for Si, Ge and GaN, and no gate oxide or silicon nitride was checked.", "levels": "Passed in HSE06 and DD-r²SCAN, and missed in the other two. 55 of 57 were found, and missed by 0.13 eV on average (10% of the gap), and by up to 0.67. DD-r²SCAN's missed by 0.13, HISS's by 0.18 and r²SCAN's by 0.28. Differences within a host missed by 0.14 eV, which is 90% of their mean size, though those over 0.2 eV had the right sign in 93% of pairs. The only three in oxides (Ga₂O₃ and ZnO) were all about 0.4 eV too shallow (34 to 71% of their depth). HSE06's gaps of GaN and AlN are 8% too narrow, and the other hybrids' 5 to 16% too wide. Oxides' gaps may be further off.", "relaxation_energies": "Missed. 20 were too large by 0.17 eV on average (53% of the measured mean), as an offset and not a factor, and the other hybrids' were larger still. In GaN about 0.07 eV of that comes from how the measured ones are defined. Changes within a host were good to 28%, and those over 0.1 eV had the right sign in 96% of pairs. Ten phonon energies were 37% too low, largely as they leave out the ions beyond the cell.", "light": "Missed. All 16 energies were too low, by 0.45 eV on average (17%; DD-r²SCAN's missed by 12% and HISS's by 11%) and by up to 1.3 in ZnO, though changes over 0.2 eV within a host all had the right sign. Ten widths in GaN were within 11% on average, but their order was unreliable.", "cross_sections": "Missed badly. 30 of 44 got a value. The 16 that release under three times their relaxation energy were off by a median factor of 10, and by up to 10⁵. The other 14 were off by a median factor of about 6,000, and by up to 10¹⁰ or more, nearly all too low, as were all 7 at attractive centres.", "barriers": "Missed. The cross-sections' own had a value for only 11, which missed by 0.02 eV on average, or as much as their size. Of the 16 classical barriers on the curves, 8 were under 0.1 eV, and the rest were 0.12 to 2.3 eV. So a high barrier or a small cross-section here doesn't show that the real capture is slow."}, "known_error": "A random sample, of 69 levels of 25 defects, was repeated in HSE06 in a cell about twice as large, at one k-point. In gaps over 2 eV the levels moved by 0.3% of the gap on average, the relaxation energies by 1.5% of their mean and the barriers by 5% of theirs. In narrower gaps those were 1.3%, 7% and 27%, the last mostly in a few cases. Cross-sections typically moved under twofold, but at worst by over 10⁵ (in Ge). By the later, fuller set of those repeats, about one in nine distances between the minima, and one in seven Huang–Rhys factors, moved by 10% or more. Searching 26 crossings in all coordinates changed their barriers by about 20% of their mean, and lowered 5 by over 0.1 eV. In a small cell, VASP's HSE06 repeated 172 sums of the two relaxation energies to 0.3% of their mean in the wider gaps, and to 0.5% in the narrower. In one more it ended in another electronic state, and was 55% higher. A barrier that rests on an extended curve is rough. Searching 61 defects again, with three times the random moves, found a lower state at 7 of their 183 stable charges (4%).", "definitions": "Q is the mass-weighted distance along the straight line from the higher charge's minimum (x = 0) to the lower's (x = 1). A charge's relaxation energy is its energy at the other's structure above its own minimum. Its phonon energy is from the cell's curvature along Q about that minimum, and its Huang–Rhys factor counts the phonons in its relaxation. A barrier on the curves is the least classical energy at which the two states meet, with the carrier at its band's edge. Tunnelling or a crossing off the line can make a real activation energy far lower, and a repulsive centre's field adds to it. Marcus's is (released − λ)²/4λ, for the mean relaxation energy λ, where the two are within twofold. A capture is inverted if it releases more than the final charge's relaxation energy. Light's energies are vertical ones, between the level and that band's edge. They're given where they lie in the gap and both charges keep the carrier on the defect, and don't show that it glows. A width is at half height, for a Gaussian. It takes one vibration along the line for all those in the cell, and so is narrower than they would give wherever soft and stiff ones both take part. A cross-section is for direct capture by many phonons alone, into one final structure, and is the coefficient over √(3kT/m), with the density-of-states mass. It leaves out capture through excited or hydrogen-like states, other vibrations, Auger capture and light, so a real one can be far larger. The carrier is taken to be in its band, though many oxides trap holes by themselves. A host's atom between the sites, with an empty site beside it, has sometimes just swung aside by about 1 Å, with its bonds whole. A small v is a vacancy.", "notes_with_values_in_HSE06_unless_they_name_another_method": ["In this host HSE06 traps a hole with no defect, about 0.11 eV from its band's edge. So a defect binds one only by as much as its level is deeper than that.", "Some of these results are doubtful; see the notes after them."], "band_gap_eV": {"HSE06": 5.72, "DD-r²SCAN": 6.58, "HISS": 6.58, "r²SCAN": 4.59}, "level_above_valence_band_eV": {"HSE06": 1.36, "DD-r²SCAN": 1.84, "HISS": 1.82, "r²SCAN": 0.74}, "distance_between_the_minima_u½Å": {"HSE06": 4.83, "DD-r²SCAN": 4.7, "HISS": 4.7, "r²SCAN": 4.9}, "longest_move_of_an_atom_Å": {"HSE06": 0.44, "DD-r²SCAN": 0.44, "HISS": 0.44, "r²SCAN": 0.45}, "part_of_each_relaxation_energy_from_ions_beyond_the_cell_eV": 0.28, "states": [{"charge": 0, "net_spin_μB": 1, "structure_in_HSE06": "One Li lies between the sites, with 4 O at 1.81 to 1.97 Å and 3 Hf at 2.63 to 2.72 Å. One Ba lies 0.44 Å from a 7-fold site of Hf, with 8 O at 2.35 to 3.22 Å. Those two atoms are 3.71 Å apart.", "relaxation_is_a_rough_one_from_an_extended_curve_in": "r²SCAN", "relaxation_energy_eV": {"HSE06": 1.27, "DD-r²SCAN": 1.42, "HISS": 1.53, "r²SCAN": 0.94}, "phonon_energy_meV": {"HSE06": 23, "DD-r²SCAN": 24, "HISS": 25, "r²SCAN": 20}, "Huang_Rhys_factor": {"HSE06": 47.0, "DD-r²SCAN": 51.0, "HISS": 54.0, "r²SCAN": 35.0}}, {"charge": -1, "net_spin_μB": 0, "structure_in_HSE06": "One Li lies between the sites, with 5 O at 1.81 to 2.28 Å and 4 Hf at 2.61 to 2.77 Å. One Ba lies 0.30 Å from a 7-fold site of Hf, with 8 O at 2.35 to 3.29 Å. Those two atoms are 3.91 Å apart.", "relaxation_energy_eV": {"HSE06": 1.65, "DD-r²SCAN": 1.69, "HISS": 1.77, "r²SCAN": 1.47}, "phonon_energy_meV": {"HSE06": 22, "DD-r²SCAN": 23, "HISS": 23, "r²SCAN": 21}, "Huang_Rhys_factor": {"HSE06": 66.0, "DD-r²SCAN": 65.0, "HISS": 67.0, "r²SCAN": 61.0}}], "electron_capture": {"reaction": "Ba_Hf–Li_i(0) + e⁻ → Ba_Hf–Li_i(-1)", "centre": "neutral", "energy_released_eV": {"HSE06": 4.36, "DD-r²SCAN": 4.74, "HISS": 4.76, "r²SCAN": 3.85}, "Marcus's_barrier_eV": {"HSE06": 1.44, "DD-r²SCAN": 1.64, "HISS": 1.46, "r²SCAN": 1.46}, "emitted_light_eV": {"HSE06": 2.71, "DD-r²SCAN": 3.05, "HISS": 2.98, "r²SCAN": 2.38}, "its_width_at_0_K_eV": {"HSE06": 0.56, "DD-r²SCAN": 0.57, "HISS": 0.58, "r²SCAN": 0.52}, "absorbed_light_that_frees_the_carrier_eV": {"HSE06": 5.62, "DD-r²SCAN": 6.16, "HISS": 6.29}, "direct_multiphonon_cross_section_at_300_K_cm²": {"HSE06": "under 1e-24", "DD-r²SCAN": "under 1e-24", "HISS": "under 1e-24", "r²SCAN": "under 1e-24"}, "in_HSE06": {"coupling_eV_per_u½Å": 0.043, "coupling_taken_at": "Ba_Hf–Li_i(0)", "Sommerfeld_factor_at_300_K": 1.0}}, "hole_capture": {"reaction": "Ba_Hf–Li_i(-1) + h⁺ → Ba_Hf–Li_i(0)", "centre": "attractive", "energy_released_eV": {"HSE06": 1.36, "DD-r²SCAN": 1.84, "HISS": 1.82, "r²SCAN": 0.74}, "barrier_rests_on_an_extended_curve_in": "HSE06, DD-r²SCAN, HISS and r²SCAN", "barrier_on_the_curves_eV": {"HSE06": 0.0, "DD-r²SCAN": 0.02, "HISS": 0.02, "r²SCAN": 0.02}, "Marcus's_barrier_eV": {"HSE06": 0.0, "DD-r²SCAN": 0.01, "HISS": 0.0, "r²SCAN": 0.04}, "emitted_light_eV": {"HSE06": 0.1, "DD-r²SCAN": 0.42, "HISS": 0.29}, "absorbed_light_that_frees_the_carrier_eV": {"HSE06": 3.01, "DD-r²SCAN": 3.53, "HISS": 3.59, "r²SCAN": 2.2}, "doubts_on_the_cross_section": "A value over 1.4e-14 cm² passes what s-wave scattering allows at 300 K, so it only shows that the capture is very fast.", "direct_multiphonon_cross_section_at_300_K_cm²": {"HSE06": 3.5e-14, "DD-r²SCAN": 1.7e-14, "HISS": 2e-14, "r²SCAN": 2.9e-14}, "its_range_among_the_hybrids_in_decades": 0.3, "in_HSE06": {"coupling_eV_per_u½Å": 0.0053, "coupling_taken_at": "Ba_Hf–Li_i(0)", "Sommerfeld_factor_at_300_K": 15.0, "coefficient_at_300_K_cm³_per_s": 2.3e-07, "cross_section_cm²": {"150 K": 8.3e-14, "450 K": 2e-14}, "its_activation_energy_near_300_K_eV": -0.03}}, "agreement_between_methods": {"the_level_lies": {"in the gap's lower half": "HSE06, DD-r²SCAN, HISS and r²SCAN"}, "the_lower_barrier_on_the_curves_is": {"the hole's": "HSE06, DD-r²SCAN, HISS and r²SCAN"}, "the_electron's_capture_is": {"inverted": "HSE06, DD-r²SCAN, HISS and r²SCAN"}, "the_hole's_capture_is": {"inverted": "HSE06, DD-r²SCAN and HISS", "not inverted": "r²SCAN"}, "range_of_λ_among_the_hybrids_as_percent_of_its_mean": 12}, "atoms_in_HSE06": {"orbital_that_takes_the_carrier": "By Löwdin's projections at x = 0.5 and one k-point, which can make like atoms differ, it has 47% on O13 (mostly p) and 32% on O4 (mostly p), and 5% on the half of the atoms that is furthest from the defect.", "bonds_and_near_distances_that_change_most_Å_from_0_to_-1": ["O13–Hf1 2.904 → 2.560", "O4–O13 2.07 → 2.40", "O7–Li1 2.410 → 2.283", "O4–Ba1 2.502 → 2.387", "Hf1–O14 2.035 → 2.141", "Hf2–Li1 2.866 → 2.773", "O12–Ba1 2.715 → 2.635"], "columns": "atom | place at x = 0, in Å from the defect's middle | move to x = 1, in Å | moments at x = 0 and 1, in μB | Bader charges likewise", "nearest_atoms": ["Li1 | 0.82 -1.40 0.89 | 0.00 -0.03 0.12 | 0.00 0.00 | 0.87 0.86", "Ba1 | -0.82 1.40 -0.89 | -0.12 0.08 0.00 | 0.02 0.00 | 1.57 1.55", "O1 | 0.10 -0.30 2.13 | -0.03 0.00 0.09 | 0.00 0.00 | -1.41 -1.40", "O2 | -0.37 -2.79 1.10 | -0.01 0.00 0.00 | 0.00 0.00 | -1.42 -1.42", "O3 | 2.40 -2.33 0.17 | -0.03 -0.06 0.02 | 0.00 0.00 | -1.46 -1.45", "O4 | 1.25 0.21 -0.15 | -0.42 -0.12 0.04 | 0.34 0.00 | -1.19 -1.39", "O5 | 0.01 3.51 -1.51 | 0.00 0.02 -0.02 | 0.00 0.00 | -1.33 -1.33", "O6 | -2.01 -0.02 -2.40 | 0.00 -0.02 -0.01 | 0.00 0.00 | -1.38 -1.39", "O9 | -2.40 -0.06 0.49 | -0.03 -0.01 0.02 | 0.00 0.00 | -1.38 -1.38", "O10 | -0.02 -1.97 -1.50 | 0.08 -0.12 -0.08 | 0.01 0.00 | -1.38 -1.38", "Hf1 | 1.81 -1.13 -1.53 | 0.02 0.12 0.17 | 0.00 0.00 | 2.72 2.72", "O11 | -2.36 2.79 -2.54 | -0.03 0.04 -0.04 | 0.00 0.00 | -1.39 -1.40", "O12 | -2.79 2.83 0.32 | -0.04 0.02 0.01 | 0.00 0.00 | -1.39 -1.40", "Hf2 | 1.36 1.32 1.61 | 0.01 -0.07 -0.11 | 0.00 0.00 | 2.73 2.74", "O13 | 3.16 0.26 0.64 | -0.01 -0.11 -0.14 | 0.56 0.00 | -1.01 -1.40", "O14 | 2.91 -2.56 -2.49 | -0.02 0.03 0.03 | 0.00 0.00 | -1.41 -1.42"]}, "curves_in_HSE06": {"columns": "x | Q in u½Å | the cell's energy in eV above its own minimum, of Ba_Hf–Li_i(0) | of Ba_Hf–Li_i(-1). Brackets mark a point that the curve leaves out, as one charge's electrons are changing their state there or before it, and a dash one that wasn't obtained.", "points": ["-1.24 | -6.01 | 2.591 | (7.319)", "-0.92 | -4.46 | 1.404 | 5.433", "-0.62 | -2.99 | 0.614 | 3.797", "-0.33 | -1.58 | 0.163 | 2.478", "0.00 | 0.00 | 0.000 | 1.363", "0.25 | 1.21 | 0.084 | 0.751", "0.50 | 2.41 | 0.314 | 0.330", "0.75 | 3.62 | 0.649 | 0.082", "1.00 | 4.83 | (0.984) | 0.000", "1.33 | 6.40 | (1.174) | 0.146", "1.66 | 7.99 | – | 0.618", "1.97 | 9.51 | – | 1.422", "2.29 | 11.03 | – | 2.622"]}, "host_crystal": {"primitive_cell_Å": ["5.1136 0.0000 -0.0068", "0.0000 5.1816 0.0000", "-0.8647 0.0000 5.2237"], "supercell_matrix": [[-1, 2, -1], [1, 2, 1], [2, -1, -1]], "nearest_image_Å": 12.4, "means_over_directions_in_r²SCAN": {"optical_permittivity": 4.55, "static_permittivity": 17.6, "mean_longitudinal_optical_phonon_meV": 83}, "masses_of_one_band_and_valley_in_HSE06": {"electron": {"density_of_states": 1.6, "harmonic_mean": 1.3}, "hole": {"density_of_states": 3.1, "harmonic_mean": 2.7}}}, "notes_on_the_results": {"notes_with_values_in_HSE06_unless_they_name_another_method": ["Ba_Hf–Li_i(0) is never the lowest charge (a negative U), by at least 0.04 eV: +1 and -1 are equal at 1.41 eV from the valence band's edge.", "In HSE06 and DD-r²SCAN the carrier changes its orbital on the defect between the minima. The curves keep to one orbital, so barriers beyond that change are less sure."]}, "run_times": ["HSE06 relaxation and search for lower electronic states in our DFT code, 3 runs (145 atoms): 29 to 40 s each on one H100.", "HSE06 in our DFT code: both charges' relaxations, the points of both curves, and the searches for lower electronic states (145 atoms): 211 s on one H100.", "HSE06 relaxation of the perfect supercell, and band edges in the primitive cell, in our DFT code (144 atoms): 19 s on one H200.", "HSE06 electron–phonon couplings with the band edges in our DFT code (145 atoms): 157 s on one H100.", "DD-r²SCAN in our DFT code: both charges' relaxations, the points of both curves, and the searches for lower electronic states (145 atoms): 309 s on one H100.", "DD-r²SCAN relaxation of the perfect supercell, and band edges in the primitive cell, in our DFT code (144 atoms): 17 s on one H200.", "HISS in our DFT code: both charges' relaxations, the points of both curves, and the searches for lower electronic states (145 atoms): 341 s on one H100.", "HISS relaxation of the perfect supercell, and band edges in the primitive cell, in our DFT code (144 atoms): 49 s on one H200.", "r²SCAN in our DFT code: both charges' relaxations, the points of both curves, and the searches for lower electronic states (145 atoms): 1,465 s on 32 vCPUs (AMD EPYC 9755).", "r²SCAN relaxation of the perfect supercell, and band edges in the primitive cell, in our DFT code (144 atoms): 20 s on 32 vCPUs (AMD EPYC)."]}